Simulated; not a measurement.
{"material": "amorphous Si₆₇La₂₀Zr₁₃ oxide", "nominal_atomic_percent": {"La": 6.9, "O": 65.52, "Si": 23.1, "Zr": 4.48}, "how_its_cells_were_made": "The learned potential PET-MAD-S 1.6 cooled 6 melts of about 100 atoms (starting temperature 3800 to 4200 K) at 84 to 93 K/ps, with its pressure corrected to DFT's, to 45% of their starting temperature, and then to 300 K in a few ps. VASP, in r²SCAN+rVV10 without spin, then relaxed each glass's atoms and volume at 0 K. Springs kept the hot anions from pairing. So fast a quench leaves more disorder than a real glass has, and the composition may really crystallise or unmix.", "cell": "Number 1 of 6. One cell's values scatter about the glass's.", "atoms_in_the_cell": {"La": 6, "O": 65, "Si": 23, "Zr": 5}, "structure": {"method": "A learned potential's quench, last relaxed in r²SCAN+rVV10 by our DFT code.", "cubic_cell_side_angstrom": 10.997, "positions_angstrom": {"La": [[3.34, 0.02, 0.94], [0.53, 4.05, 1.14], [8.85, 8.36, 4.8], [7.93, 3.1, 1.6], [5.12, 8.5, 4.06], [7.18, 2.9, 5.77]], "O": [[0.99, 9.2, 6.39], [2.87, 0.35, 6.49], [10.24, 10.62, 7.74], [1.13, 8.55, 3.86], [9.76, 8.04, 7.35], [10.39, 0.08, 2.1], [3.98, 10.76, 3.9], [5.38, 10.52, 7.24], [6.58, 8.41, 6.01], [1.43, 10.75, 10.78], [2.9, 6.77, 8.92], [3.27, 3.67, 5.29], [0.17, 6.24, 2.07], [7.31, 9.31, 8.51], [10.75, 10.6, 4.43], [7.24, 2.6, 10.35], [8.26, 6.56, 9.15], [9.58, 3.76, 4.91], [5.54, 5.16, 5.16], [2.71, 7.02, 2.16], [7.97, 10.47, 6.35], [1.72, 10.53, 2.71], [9.38, 1.56, 6.06], [9.0, 5.64, 6.7], [0.62, 8.32, 0.58], [1.7, 4.31, 3.32], [10.52, 3.3, 8.3], [9.43, 4.12, 10.98], [5.13, 3.99, 1.0], [7.39, 6.81, 4.07], [1.3, 1.91, 4.46], [10.13, 2.86, 2.47], [3.62, 9.06, 5.77], [5.47, 6.01, 2.65], [4.48, 8.95, 1.82], [9.85, 9.94, 10.73], [3.56, 2.23, 3.15], [4.52, 6.59, 0.38], [3.18, 6.31, 4.88], [9.26, 7.02, 0.57], [5.56, 1.71, 4.94], [10.5, 6.39, 4.65], [3.09, 8.57, 10.78], [7.17, 9.78, 3.49], [0.58, 8.82, 9.06], [5.97, 2.56, 7.69], [0.53, 4.8, 6.37], [5.8, 0.92, 2.45], [1.9, 4.39, 8.6], [4.05, 5.24, 7.2], [4.5, 1.9, 10.45], [8.22, 1.17, 8.39], [2.56, 3.22, 0.51], [4.19, 4.46, 9.7], [5.68, 10.5, 10.2], [8.16, 1.33, 3.57], [7.19, 4.14, 3.51], [10.76, 5.91, 8.63], [7.1, 8.25, 10.89], [7.02, 5.68, 0.45], [5.17, 8.06, 9.17], [7.95, 0.22, 1.24], [9.87, 1.52, 0.0], [3.2, 9.48, 8.37], [10.04, 8.66, 2.56]], "Si": [[6.74, 9.61, 7.02], [7.28, 0.2, 2.77], [5.52, 5.57, 1.08], [0.45, 4.56, 7.97], [9.02, 0.46, 7.16], [9.42, 6.57, 8.01], [9.52, 0.14, 0.76], [6.48, 5.52, 3.86], [10.13, 5.1, 5.55], [3.29, 5.22, 8.6], [4.02, 3.37, 10.9], [3.56, 8.19, 9.26], [0.22, 9.87, 2.98], [3.95, 5.1, 5.61], [3.65, 7.76, 1.11], [7.92, 6.86, 10.73], [10.49, 7.54, 1.43], [4.72, 1.19, 3.72], [10.99, 9.18, 7.6], [6.29, 9.09, 9.77], [2.42, 3.05, 4.05], [0.45, 9.54, 10.5], [3.78, 10.13, 7.0]], "Zr": [[10.22, 1.77, 4.13], [6.1, 1.44, 9.21], [1.5, 6.56, 3.72], [1.99, 10.37, 4.93], [9.15, 2.72, 9.63]]}}, "density": {"method": "The volume that VASP's r²SCAN+rVV10 gave after the learned potential's quench.", "known_error": "It was 4% from the measured density (root mean square) in 45 oxide glasses and dense films.", "g_per_cm3": 3.71}, "thermal_conductivity": {"method": "Calculated by the harmonic theory of Allen and Feldman, in r²SCAN+rVV10 without spin, by our plane-wave PAW DFT code. That relaxed the cell's atoms again at its volume, to 0.003 eV/Å, and found its force constants by perturbation theory, at 500 eV and Γ. They were interpolated to 4×4×4 wavevectors, with the long-ranged forces of the Born charges. A mode's diffusivity sums its couplings to the others by the heat flux, and we gave that sum's delta function a Gaussian's standard deviation of 1.4 meV, which is four spacings of the lower half of the modes. The modes have Bose–Einstein statistics, and the structure is frozen at every temperature. Anharmonicity, the long free paths of sound waves, any electrons' heat and a film's interfaces are left out.", "known_error": "It usually reads low, and it failed its check on films. For about 55 bulk oxide glasses at room temperature, it gave a median 0.8 of the measured value, and 0.65 to 1.1 for eight in ten. About a quarter of those were measured as diffusivities, which we multiplied by our own heat capacities. For 19 oxide and nitride films the median was 0.8 too, but that range was 0.5 to 1.6, and it predicted the changes between one laboratory's films no better than assuming none. In–Zn and In–Ga–Zn oxides read 0.45 to 0.75, and no oxide of Hf or Zr could be checked. Other temperatures are nearly unchecked, and the cold values can be much lower still, as Si₃N₄'s was at 100 K.", "at_300_k_w_per_m_k": 0.758, "along_x_y_and_z_at_300_k_w_per_m_k": [0.802, 0.64, 0.831], "by_temperature_w_per_m_k": {"100 K": 0.391, "150 K": 0.535, "200 K": 0.635, "250 K": 0.705, "300 K": 0.758, "400 K": 0.829, "500 K": 0.873, "600 K": 0.901}}, "dielectric_response": {"method": "Perturbation theory in r²SCAN+rVV10 by our DFT code, on a shifted 2×2×2 mesh, with the ions' part from the harmonic modes at Γ. One soft mode can dominate that part in a cell.", "known_error": "These weren't themselves checked against measurements. In 356 oxide cells both constants were a median 2% above those of a method in VASP, whose static constant erred by about 25% against measured oxides. That one was 1.6 to 1.8 times too high for five of nine films with much La or Zr, and only 0.4 to 0.6 of the four highest measured constants, those of Nb₂O₅, SrTa₂O₆, LaLuO₃ and a bismuth borate.", "electronic_dielectric_constant": 2.97, "static_dielectric_constant": 10.2, "mean_born_charges_e": {"La": 4.01, "O": -1.92, "Si": 3.36, "Zr": 4.66}}, "run_times": ["r²SCAN+rVV10 relaxation, perturbation theory with a field and Allen–Feldman sums in our DFT code (99 atoms): 425 s on 16 vCPUs (AMD EPYC)."]}